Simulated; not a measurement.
{"conductor": "TiN (rock salt)", "space_group": "Fm-3m (225)", "shape": "a free-standing wire along [100]", "atoms_in_the_bare_cut's_repeat": "Ti6N6", "nominal_diameter_nm_at_r²SCAN's_lattice": 0.59, "series": ["The wires of TiN (rock salt) along [100]"], "about": "The ballistic conductance counts the channels that are open along the current, with the atoms at rest. It's the most that this perfect periodic structure could pass, with ideal contacts, and isn't a resistivity: a real line conducts far less once it's longer than a mean free path, and roughness can scatter its surface's states most.", "method": "Plane-wave PAW DFT in VASP, in r²SCAN, PBEsol and RPBE, at 450 eV, with the datasets N and Ti_pv, about 11 Å of vacuum and no dipole correction. The structure is r²SCAN's, and in PBEsol and RPBE it's scaled evenly to that method's own bulk volume, without being relaxed again. The self-consistent run, which gives the work function, has a Gaussian smearing of 0.06 eV, and k-points that span 60 Å or more. In its fixed potential we took the bands and their slopes at 57 k-points in r²SCAN, on a mesh that is 4 times as fine near the Fermi level. Our own script then continued each level linearly across its cell of that mesh, found the chemical potential at 300 K, and averaged the number of open channels over the electrons' energies. The bulk's values are calculated likewise, along the same direction. The nominal diameter and cross-section are those of a cylinder that holds the conductor's atoms at the bulk's mean volume for an atom. The excess energy is at 0 K, over as much of the bulk crystal as its atoms make. 1 fΩ m² is 10⁻¹⁵ Ω m², and one quantum is 77.5 µS.", "structure_found_by": "Of the round cuts of about this diameter through the crystal, we took the one that breaks the fewest bonds for its girth and keeps near the formula, by a count of bonds and not by DFT. It keeps r²SCAN's bulk lattice along its axis, in the shortest repeat. PBEsol relaxed all its atoms, both as cut and from a shaken start with no symmetry. The shaken one ended no lower, to within 5 meV, so r²SCAN then relaxed the other. Longer repeats and other packings weren't searched, so it needn't be the lowest form, and a real wire might reconstruct or break up. r²SCAN's relaxation has 0.1 eV of smearing, and k-points that span 40 Å or more. With those it also tried a start with parallel moments and one with mixed signs. No moment of 0.1 μB stayed that lowers the cell by 3 meV, so the final runs start with no spin. r²SCAN was also searched again with its final run's settings, from parallel and mixed moments, and the lowest settled state is taken if it's over 3 meV lower, in that method alone and with no further relaxation.", "tests": "Our sums gave free electrons' exact conductance within 1% in one, two and three dimensions, but they can miscount at a node or a small gap, usually upwards, unless the mesh there is very fine. Several metals' bulk conductances are within about 1% of those that a second code, our DFT code, gave by another method, and CoSi's and CuAl2's within 3%. A finer mesh moved most tested bulks' by at most about 1%. In six wires, of Cu, Ru, Mo, NiAl, CoSi and NbAs, a cutoff of 600 eV, 5 Å more vacuum or denser k-points in the self-consistent run moved r²SCAN's conductance by at most 1.3%, its excess energy by 0.2% and its work function by 0.09 eV (2%). Two other settings matter more. ", "lab_check": "The conductance hasn't been checked against measurements. The work functions missed our check, on 24 clean faces of ten elements, in films of 1.5 nm or more, against Derry, Kern and Worth's recommended values (as arXiv:1902.07811 quotes them). On average r²SCAN's were 0.28 eV (5.9%) off, PBEsol's 0.20 eV (4.2%) and RPBE's 0.41 eV (8.7%), mostly too low, where our mark was 5%. Their changes between faces were 38 to 43% off, against a mark of 35%, though about 89% had the right sign.", "results": {"r²SCAN": {"ballistic_conductance_along": {"[100]": {"in_quanta_of_2e2_over_h": 4.96, "per_area_of_the_cross_section_per_fOhm_m2": 1.43, "the_bulk's_per_fOhm_m2": 1.13, "over_the_bulk's": 1.27, "quanta_with_the_chemical_potential_shifted_by_eV": {"-0.2": 4.06, "-0.1": 4.8, "+0.1": 4.12, "+0.2": 3.29}, "conductivity_over_the_bulk's_if_all_states_had_one_lifetime": 0.965}}, "density_of_states_at_the_chemical_potential_per_eV_and_atom_of_the_conductor": 0.489, "the_bulk's_density_of_states": 0.409, "work_function_eV": 2.59, "excess_energy_eV_per_atom": 0.822, "excess_energy_per_nominal_surface_J_m2": 2.03}, "PBEsol": {"lengths_scaled_by": 0.9933, "ballistic_conductance_along": {"[100]": {"in_quanta_of_2e2_over_h": 4.98, "per_area_of_the_cross_section_per_fOhm_m2": 1.46, "the_bulk's_per_fOhm_m2": 1.13, "over_the_bulk's": 1.28, "quanta_with_the_chemical_potential_shifted_by_eV": {"-0.2": 4.21, "-0.1": 4.93, "+0.1": 4.56, "+0.2": 3.7}, "conductivity_over_the_bulk's_if_all_states_had_one_lifetime": 0.99}}, "density_of_states_at_the_chemical_potential_per_eV_and_atom_of_the_conductor": 0.465, "the_bulk's_density_of_states": 0.404, "work_function_eV": 2.74, "excess_energy_eV_per_atom": 0.82, "excess_energy_per_nominal_surface_J_m2": 2.05}, "RPBE": {"lengths_scaled_by": 1.0095, "ballistic_conductance_along": {"[100]": {"in_quanta_of_2e2_over_h": 4.96, "per_area_of_the_cross_section_per_fOhm_m2": 1.4, "the_bulk's_per_fOhm_m2": 1.1, "over_the_bulk's": 1.28, "quanta_with_the_chemical_potential_shifted_by_eV": {"-0.2": 4.07, "-0.1": 4.84, "+0.1": 4.2, "+0.2": 3.81}, "conductivity_over_the_bulk's_if_all_states_had_one_lifetime": 0.969}}, "density_of_states_at_the_chemical_potential_per_eV_and_atom_of_the_conductor": 0.52, "the_bulk's_density_of_states": 0.44, "work_function_eV": 2.6, "excess_energy_eV_per_atom": 0.608, "excess_energy_per_nominal_surface_J_m2": 1.47}}, "agreement_on_the_conductance_per_area": {"[100]": {"range_across_methods_as_percent_of_their_mean": 4, "it_is": "above the bulk's in every method"}}, "inside_the_wire": {"about": "In r²SCAN. The shares of the conductance along [100] weigh each state by its projections on the atoms' spheres, which favour d orbitals.", "a_bond_joins_atoms_of_the_ideal_cut_within_A": 2.54, "percent_of_the_bulk's_bonds_lost": 28, "mean_change_in_a_bond's_length_percent": -1.8, "widest_distance_across_between_nuclei_A": 4.7, "percent_of_atoms_that_lost_a_bond": 100, "percent_of_the_conductance_on_those": 100}, "structure_in_r²SCAN": {"repeat_A": [[4.2346, 0.0, 0.0]], "currents'_directions": {"[100]": [1.0, 0.0, 0.0]}, "atoms_A": [["Ti", 0.0, 3.234, 6.107], ["N", 2.117, 3.082, 5.955], ["Ti", 2.117, 4.616, 7.49], ["N", 0.0, 4.768, 7.642], ["Ti", 2.117, 4.657, 4.771], ["Ti", 2.117, 1.898, 7.53], ["N", 0.0, 4.704, 4.566], ["N", 0.0, 1.693, 7.577], ["Ti", 0.0, 5.952, 6.067], ["Ti", 0.0, 3.193, 8.825], ["N", 2.117, 6.157, 6.019], ["N", 2.117, 3.146, 9.03]]}, "run_times": ["r²SCAN relaxation of a bulk crystal, in VASP, 2 runs (2 atoms): 19 to 41 s each on 16 vCPUs (AMD EPYC).", "r²SCAN bands of a bulk crystal, in VASP (2 atoms): 343 s on 16 vCPUs (Intel Xeon).", "PBEsol relaxation of a bulk crystal, in VASP, 2 runs (2 atoms): 12 to 13 s each on 16 vCPUs (AMD EPYC, Intel Xeon).", "PBEsol bands of a bulk crystal, in VASP (2 atoms): 87 s on 16 vCPUs (Intel Xeon).", "RPBE relaxation of a bulk crystal, in VASP, 2 runs (2 atoms): 11 to 15 s each on 16 vCPUs (AMD EPYC, Intel Xeon).", "RPBE bands of a bulk crystal, in VASP (2 atoms): 105 s on 16 vCPUs (Intel Xeon).", "PBEsol relaxation of a wire, in VASP, 2 runs (12 atoms): 71 to 202 s each on 16 vCPUs (AMD EPYC).", "r²SCAN relaxation of a wire, in VASP (12 atoms): 152 s on 16 vCPUs (Intel Xeon).", "r²SCAN single point of a wire, in VASP, 4 runs (12 atoms): 202 to 368 s each on 16 vCPUs (AMD EPYC, Intel Xeon).", "r²SCAN bands of a wire, in VASP (12 atoms): 603 s on 16 vCPUs (Intel Xeon).", "r²SCAN single point of a bulk crystal, in VASP (2 atoms): 59 s on 16 vCPUs (AMD EPYC).", "PBEsol bands of a wire, in VASP (12 atoms): 239 s on 16 vCPUs (AMD EPYC).", "PBEsol single point of a bulk crystal, in VASP (2 atoms): 29 s on 16 vCPUs (Intel Xeon).", "RPBE bands of a wire, in VASP (12 atoms): 504 s on 16 vCPUs (Intel Xeon).", "RPBE single point of a bulk crystal, in VASP (2 atoms): 34 s on 16 vCPUs (Intel Xeon)."]}